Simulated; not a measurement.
{"series": "The I2 stacking fault on (0 0 0 1) in hcp Ru, by normal strain", "what_changes": "the normal strain", "about": "These values are gathered from the members' own records, and the series may have further members that aren't given here. A pair of members is compared in the methods that have both. The methods disagree on it if two put it in opposite orders, each by more than any stated margin, and it's otherwise too close to tell if one is within that margin. Signs are counted likewise. A percentage is null where the mean size is within the margin. Agreement between methods doesn't show that they're right.", "quantities": [{"quantity": "the fault's energy, in mJ/m²", "methods_and_checks": [{"for": ["−3% of normal strain", "+3% of normal strain"], "about": "r²SCAN relaxed a member in the DFT code, with plane waves and PAW, and any other functional is a single point on that structure, scaled to its own volume but for HSE06 and TASK. The strain lies along the normal, with the plane's lattice held. Every functional's energy is at r²SCAN's constant normal stress, and counts the work done against that, which is most of the strain's effect, so their agreement on it says little. Against measured intrinsic faults in eight fcc metals, three of them from compilations, the median error was 7% (11 mJ/m²) in r²SCAN, 9% in PBEsol and 21% in RPBE. Other stackings weren't checked, nor any hcp metal but Co. The effect of strain or of carriers hasn't been checked against measurements."}, {"for": ["none"], "about": "r²SCAN relaxed a member in the DFT code, with plane waves and PAW, and any other functional is a single point on that structure, scaled to its own volume but for HSE06 and TASK. Against measured intrinsic faults in eight fcc metals, three of them from compilations, the median error was 7% (11 mJ/m²) in r²SCAN, 9% in PBEsol and 21% in RPBE. Other stackings weren't checked, nor any hcp metal but Co."}], "members": [{"member": "−3% of normal strain", "r2SCAN": 835.0, "PBEsol": 819.0, "RPBE": 757.0, "LDA": 837.0}, {"member": "none", "r2SCAN": 661.0, "PBEsol": 651.0, "RPBE": 582.0, "LDA": 672.0}, {"member": "+3% of normal strain", "r2SCAN": 508.0, "PBEsol": 505.0, "RPBE": 425.0, "LDA": 531.0}], "agreement": {"margin": 2.0, "all methods": {"on_each_member's_sign": {"agree": 3, "disagree": 0}, "on_each_pair's_order": {"agree": 3, "disagree": 0}}, "PBEsol against r2SCAN": {"on_each_member's_sign": {"agree": 3, "disagree": 0}, "on_each_pair's_order": {"agree": 3, "disagree": 0}, "mean_difference": -9.67, "mean_absolute_difference_as_percent_of_the_mean_size": 1.4, "mean_absolute_difference_in_changes_between_members_as_percent_of_their_mean_size": 4.0}, "RPBE against r2SCAN": {"on_each_member's_sign": {"agree": 3, "disagree": 0}, "on_each_pair's_order": {"agree": 3, "disagree": 0}, "mean_difference": -80.0, "mean_absolute_difference_as_percent_of_the_mean_size": 12.0, "mean_absolute_difference_in_changes_between_members_as_percent_of_their_mean_size": 1.5}, "LDA against r2SCAN": {"on_each_member's_sign": {"agree": 3, "disagree": 0}, "on_each_pair's_order": {"agree": 3, "disagree": 0}, "mean_difference": 12.0, "mean_absolute_difference_as_percent_of_the_mean_size": 1.8, "mean_absolute_difference_in_changes_between_members_as_percent_of_their_mean_size": 6.4}}}]}